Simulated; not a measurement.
{"formula": "FeRh2Pt8", "space_group": "C2/m", "property": "magnetic moments under pressure", "method": {"name": "r²SCAN, from cells of slightly less and more volume with the shape and atoms relaxed, at 0 K", "program": "dft", "known_error": "In our tests of r²SCAN on three strongly magnetic metals, the net moment's fall with pressure was within 12% of the measured one in two of them, but three times too small in YFe₂, and in 29 crystals whose d ln m/d ln V was 1 or more, another meta-GGA found no magnetic order in half, and typically differed by a factor of two in the rest."}, "notes": ["The values leave out spin–orbit coupling.", "The remaining notes are on the crystal's structure and ground state.", "r²SCAN puts the magnetic metals Cr, Fe and Co too low in energy beside many of their compounds, so one that has been made can seem unstable, most of all where that element is among its competing phases.", "The magnetic orders were compared without spin–orbit coupling, which is strong on Rh, and can change which is lowest.", "r²SCAN can give a metal moments that are too large, or that the real one lacks, and can choose the wrong order."], "values": {"log_moment_slope_with_log_volume": 2.14, "hydrostatic_bulk_modulus_GPa": 253}, "structure": {"cell": {"a": 14.056, "b": 3.898, "c": 6.175, "beta": 105.4}, "sites": [["Fe", "2a", 0, 0, 0], ["Rh", "4i", 0.2763, 0, 0.3697], ["Pt", "4i", 0.0921, 0, 0.4435], ["Pt", "4i", 0.1809, 0, 0.9136], ["Pt", "4i", 0.3654, 0, 0.8197], ["Pt", "4i", 0.4544, 0, 0.27]], "relaxed_in": "r²SCAN", "starting_structure": "a calculated one from the Alexandria database"}, "ground_state": {"method": "r²SCAN", "program": "dft", "energy_above_hull_meV_per_atom": 15, "magnetic_order": "ferromagnetic"}, "notes_on_the_results": {"notes": ["With 2% less and more volume (steps of 0.02 in ln V), and the shape and atoms relaxed, in the same magnetic order, the pressure changes by +5.34 and −4.78 GPa, which is a bulk modulus of 253 GPa. Each 1% of volume changes a by 0.35%, b by 0.31% and c by 0.34%, and the angles too.", "The integral of the spin density's size, which is 0.74 μB per atom, changes by −4.21% when squeezed and by +4.35% when stretched, so d ln m/d ln V is 2.14. The net moment changes by −0.304 and +0.313 μB per formula unit."]}, "run_times": {"this_property": ["r²SCAN relaxation in a fixed cell, 9 runs (11 atoms, 600 k-points, spin-polarised): from 27 s (1 step) to 2.4 min (3 steps) on 16 vCPUs, summing to 9.9 min."]}}